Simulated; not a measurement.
{"formula": "ThHTeBr", "space_group": "R3m", "property": "effective masses", "method": {"name": "r²SCAN+rVV10 without spin–orbit coupling or phonons, as the bare bands' conductivity masses, averaged over each edge's carriers at 300 K", "program": "The DFT code and BoltzTraP2 26.3.1", "known_error": "We have no test on the bands of thorium, whose masses depend strongly on the functional."}, "notes": ["A carrier's mass is the harmonic mean over directions.", "The distance to the next band is the least at one k-point, among the states within 0.1 eV of the edge.", "In reality an actinide's 5f bands are much changed by spin–orbit coupling and by correlation, which are left out, so the figures for any edge that is made of them are only a rough guide.", "Coordinates of k are in the reciprocal axes of the conventional cell.", "The remaining notes are on the crystal's structure and ground state.", "The gap in r²SCAN+rVV10 is typically 20 to 30% too narrow, by our tests.", "With spin–orbit coupling a gap in r²SCAN+rVV10 is usually too narrow, so it needn't be nearer the real one than the gap without."], "caution": "Some of these results are doubtful; see the notes after them.", "values": {"electron_mass_mₑ": 1.6, "electron_masses_by_direction_mₑ": {"in the ab plane": 1.1, "along c": 13}, "electron_density_of_states_mass_mₑ": 5.5, "effective_density_of_conduction_states_at_300_K_per_cm3": 3.2e+20, "conduction_bottom_at": "near k = (0.31, 0.36, 0.69)", "distance_to_the_next_conduction_band_eV": 0.36, "hole_mass_mₑ": 1.1, "hole_masses_by_direction_mₑ": {"in the ab plane": 0.82, "along c": 2.9}, "hole_density_of_states_mass_mₑ": 4.3, "effective_density_of_valence_states_at_300_K_per_cm3": 2.2e+20, "valence_top_at": "near k = (0.08, 0.08, 0.02)", "distance_to_the_next_valence_band_eV": 0.23}, "structure": {"cell": {"a": 4.112, "c": 21.594}, "sites": [["Th", "3a", 0, 0, 0], ["H", "3a", 0, 0, 0.3292], ["Te", "3a", 0, 0, 0.7598], ["Br", "3a", 0, 0, 0.5755]], "relaxed_in": "r²SCAN+rVV10", "starting_structure": "a calculated one from the Alexandria database"}, "ground_state": {"method": "r²SCAN+rVV10", "program": "dft", "energy_above_hull_meV_per_atom": 0, "magnetic_order": "none"}, "notes_on_the_results": {"notes": ["HSE06 puts the conduction bottom at zone-boundary point k = (0, 0, 1.5), so the electrons' masses may differ from these."]}, "run_times": {"this_property": ["r²SCAN+rVV10 single point with band energies, 7 runs (4 atoms, 108 k-points): from 5 s (bands at 2 k-points) to 15 s (bands at 320 k-points) on 4 vCPUs (AMD EPYC), summing to 66 s.", "BoltzTraP2, band interpolation and Boltzmann transport (4 atoms, 5 bands, 632 irreducible k-points): 32 s on 4 vCPUs (Intel Xeon).", "Together these used 6.5 vCPU-minutes."]}}